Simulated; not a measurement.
{"series": "Films of ZrN (rock salt) with diffuse faces", "what_changes": "the face and the current's direction", "about": "These values are gathered from the members' own records, and the series may have further members that aren't given here. A pair of members is compared in the methods that have both. The methods disagree on it if two put it in opposite orders, each by more than any stated margin, and it's otherwise too close to tell if one is within that margin. Signs are counted likewise. A percentage is null where the mean size is within the margin. Agreement between methods doesn't show that they're right.", "quantities": [{"quantity": "the resistivity at 10 nm and 295 K, in µΩ cm", "methods_and_checks": ["Plane-wave PAW DFT, on perfect crystals, each at its functional's own 0 K lattice. Each film or square line is a flawless single crystal at 295 K, with the bulk's bands, and with walls that are assumed to scatter every electron diffusely. Grain boundaries, liners, surface states and confinement are left out, so the narrowest widths only show that model's limit. It's solved in the relaxation-time approximation, in which each state takes the transport time of the nearest patch of the Fermi surface in the bulk's full Boltzmann solution for scattering by phonons. A mean is over 192 evenly spread orientations, as for long grains in series. This model passed its lab check on elemental metals' films. With diffuse faces the main method differed from 16 measured rises in resistivity of thin single-crystal films, of 6 elemental metals and nearly all from one laboratory, by 39% on average (12 too low), where our limit for passing is 50%, and gave about half of the one magnet's. It differed from 12 less certain values by a factor of 1.5 on average. An earlier study of this model missed a stricter limit on more films. Lines are unchecked. No compound has a firm check. The indices count a conventional cell whose a, b and c are 4.59, 4.59 and 4.59 Å. In r²SCAN, RPBE and r²SCAN with spin–orbit coupling the program warned that its phonons hadn't converged with their meshes."], "members": [{"member": "(001), with the current along [110]", "r²SCAN": 16.7, "PBEsol": 13.2, "RPBE": 16.3, "r²SCAN with spin–orbit coupling": 16.8}, {"member": "(001), with the current at right angles to [110]", "r²SCAN": 16.7, "PBEsol": 13.2, "RPBE": 16.3, "r²SCAN with spin–orbit coupling": 16.8}, {"member": "(110), with the current along [1-10]", "r²SCAN": 17.9, "PBEsol": 14.7, "RPBE": 17.8, "r²SCAN with spin–orbit coupling": 18.1}, {"member": "(110), with the current at right angles to [1-10]", "r²SCAN": 16.8, "PBEsol": 13.4, "RPBE": 16.5, "r²SCAN with spin–orbit coupling": 17.0}, {"member": "(111), with the current along [10-1]", "r²SCAN": 17.5, "PBEsol": 14.3, "RPBE": 17.3, "r²SCAN with spin–orbit coupling": 17.7}, {"member": "(111), with the current at right angles to [10-1]", "r²SCAN": 17.5, "PBEsol": 14.3, "RPBE": 17.3, "r²SCAN with spin–orbit coupling": 17.7}], "agreement": {"margin": 0.2, "all methods": {"on_each_member's_sign": {"agree": 6, "disagree": 0}, "on_each_pair's_order": {"agree": 11, "disagree": 0, "too_close_to_tell": 4}}, "PBEsol against r²SCAN": {"on_each_member's_sign": {"agree": 6, "disagree": 0}, "on_each_pair's_order": {"agree": 11, "disagree": 0, "too_close_to_tell": 4}, "mean_difference": -3.33, "mean_absolute_difference_as_percent_of_the_mean_size": 19.4, "mean_absolute_difference_in_changes_between_members_as_percent_of_their_mean_size": 28.6}, "RPBE against r²SCAN": {"on_each_member's_sign": {"agree": 6, "disagree": 0}, "on_each_pair's_order": {"agree": 11, "disagree": 0, "too_close_to_tell": 4}, "mean_difference": -0.267, "mean_absolute_difference_as_percent_of_the_mean_size": 1.6, "mean_absolute_difference_in_changes_between_members_as_percent_of_their_mean_size": 24.2}, "r²SCAN with spin–orbit coupling against r²SCAN": {"on_each_member's_sign": {"agree": 6, "disagree": 0}, "on_each_pair's_order": {"agree": 11, "disagree": 0, "too_close_to_tell": 4}, "mean_difference": 0.167, "mean_absolute_difference_as_percent_of_the_mean_size": 1.0, "mean_absolute_difference_in_changes_between_members_as_percent_of_their_mean_size": 8.8}}}]}